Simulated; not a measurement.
{"formula": "Hf2AgZn3", "space_group": "Fmmm", "property": "orbital make-up of the electronic states", "method": {"name": "r²SCAN, with Löwdin's projections of the states", "program": "our DFT code", "known_error": "In our tests on 61 crystals, our DFT code and VASP agreed within 0.05 eV on a centre and 1 point on a share nine times in ten, but another choice of orbitals often changes a share by 10 to 60% of itself, and typically moves a centre by 0.1 eV, or by 0.3 for an early metal's d and 0.7 for a metal's p."}, "notes": ["Our DFT code projects the states on free atoms' orbitals, made orthogonal by Löwdin's method, and our own script averages over energy, so counts and shares are approximate.", "A shell's centre is the mean energy of the middle 80% of its filled states, over all its element's atoms, and its marks are the means around their 10% and 90% points. Its count includes its share of the bonds, so a formally empty shell has one too.", "In our tests against measurement (in arXiv:1505.05245 and arXiv:2007.11150), r²SCAN put the d states of Zn and Cd 1.6 to 3.2 eV too high.", "Energies are from the Fermi level, and states are counted down to −12 eV, or −17 for Hf 5d and Zn 3d. A shell may have gaps between its marks, so its centre is a mean and needn't be a level. Weight in a distant band can pull a mark far out, and the centre too.", "Densities of states are of both spins, and are converged to about 5%, except beside narrow peaks and in dips. Those at the Fermi level are averaged over about 0.1 eV, so beside a steep edge they take in its tail.", "The rest of the states lies in shells that aren't named, such as most elements' outer s, or in no orbital, as between the atoms. Most metals' empty p shells aren't projected on, so their neighbours' counts and shares take in part of that weight.", "These states are calculated without spin–orbit coupling, which would split Hf 5d."], "structure": {"cell": {"a": 6.09, "b": 8.811, "c": 15.271}, "sites": [["Hf", "8f", 0.25, 0.25, 0.25], ["Hf", "8g", 0.2499, 0, 0], ["Ag", "8i", 0, 0, 0.1667], ["Zn", "8i", 0, 0, 0.3364], ["Zn", "16m", 0, 0.246, 0.4182]], "relaxed_in": "r²SCAN", "starting_structure": "a calculated one from the Alexandria database"}, "values": {"filled_shells": {"Hf 5d": {"electrons_per_atom": 3.5, "centre_eV": -2.09, "lower_mark_eV": -6.1, "upper_mark_eV": -0.3}, "Ag 4d": {"electrons_per_atom": 9.7, "centre_eV": -5.53, "lower_mark_eV": -6.6, "upper_mark_eV": -4.5}, "Zn 3d": {"electrons_per_atom": 9.9, "centre_eV": -7.39, "lower_mark_eV": -7.8, "upper_mark_eV": -6.8}}, "states_at_the_fermi_level_per_eV_per_atom": 0.69, "mean_states_per_eV_per_atom_in_ranges_from_the_fermi_level": {"−1.5 to 0 eV": 0.59, "−0.3 to 0 eV": 0.7, "0 to 0.3 eV": 0.69, "0 to 1.5 eV": 0.41}, "shares_at_the_fermi_level_percent": {"Hf 5d": 71, "Ag 4d": 3, "Zn 3d": 2, "the rest": 25}, "states_at_the_fermi_level_per_eV_per_atom_of_its_element": {"Hf 5d": 1.46, "Ag 4d": 0.11, "Zn 3d": 0.021}}, "ground_state": {"method": "r²SCAN", "program": "our DFT code", "energy_above_hull_meV_per_atom": 72, "magnetic_order": "none"}, "notes_on_the_results": {"notes": ["Within 1.5 eV of the Fermi level the density of states, per eV and atom and averaged over about 0.1 eV, is highest (0.71) at −0.15 eV. It stays above half of that from −1.88 to +0.62 eV, which reaches beyond those 1.5 eV. Within 1.5 eV of the Fermi level it is lowest (0.23) at +1.05 eV."]}, "run_times": {"this_property": ["Our DFT code, r²SCAN single point with density of states (12 atoms, 8×8×8 k-mesh, 14×14×14 k-mesh for the density of states): 1.8 min on 16 vCPUs (Intel Xeon)."]}}